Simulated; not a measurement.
{"formula": "Lu2BiO2", "space_group": "I4/mmm", "property": "surface energy and work function", "of": {"face": "(1 0 1)", "termination": "half a plane of Bi, with O at 0.91 Å beneath it as cut"}, "method": {"name": "r²SCAN on a slab", "program": "dft", "known_error": "In our r²SCAN tests, work functions were 0.2 eV too low on average and up to 0.7 (37 faces of 16 crystals), and five elements' mean surface energies within 21% of measurement; compounds' are untested."}, "notes": ["The surface stress is rough: in our test on one face of a metal, it went from 0.8 to 1.9 N/m with the mesh and the thickness.", "The cut leaves half of one plane on each side, and a face that ends in a whole plane can have very different values.", "The cut breaks 15.3 Lu–Bi (3.49 Å), 7.7 Lu–Lu (3.44 Å) and 7.7 Lu–O (2.18 Å) bonds per nm², for the two new faces together.", "The slab is bare and stoichiometric. A learned potential (PET-OMat) chose its cut and starting positions, from which r²SCAN relaxed it. A reconstruction may have been missed, and no other thickness was tried.", "The values leave out spin–orbit coupling."], "values": {"surface_energy_J_per_m2": 0.9, "work_function_eV": 4.08, "tensile_surface_stress_averaged_over_directions_N_per_m": 1.1, "outer_atoms_move_out_from_slab_middle_A": {"Bi": -0.54}}, "structure": {"cell": {"a": 3.791, "c": 13.222}, "sites": [["Lu", "4e", 0, 0, 0.3313], ["Bi", "2a", 0, 0, 0], ["O", "4d", 0, 0.5, 0.25]], "relaxed_in": "r²SCAN", "starting_structure": "a guess, made by putting other elements into another crystal's structure, and relaxing or resizing it with learned potentials", "slab": {"atoms": 40, "thickness_A": 14.6, "surface_cell": {"a": 7.13, "b": 7.58, "gamma": 74.6}}}, "ground_state": {"method": "r²SCAN", "program": "dft", "energy_above_hull_meV_per_atom": 0, "magnetic_order": "none"}, "notes_on_the_results": {"notes": ["Another cut of this face gives 0.99 J/m², as the mean of its two sides."]}, "run_times": {"this_property": ["The learned potential PET-OMat, first guess at the structure, which DFT may not use (5 atoms): 10 s on 4 vCPUs (AMD EPYC).", "The learned potential PET-OMat, screening and relaxations of candidate slabs, 3 runs (at most 112 atoms): from 27 s (1 face) to 2.7 min (12 faces) on 16 vCPUs, summing to 3.6 min.", "r²SCAN relaxation in a fixed cell, 5 runs (cell with vacuum): from 27 s (20 atoms, 50 k-points, 7 steps) to 92 s (40 atoms, 30 k-points, 6 steps) on 16 vCPUs (AMD EPYC), summing to 4.7 min.", "r²SCAN single point, 8 runs: from 16 s (10 atoms, 1,210 k-points) to 98 s (40 atoms, 64 k-points, cell with vacuum) on 16 vCPUs (AMD EPYC), summing to 6.4 min.", "r²SCAN single point, 2 runs (5 atoms): 70 s (2,415 k-points) and 84 s (2,160 k-points) on 4 vCPUs (AMD EPYC).", "Together these used 4.1 vCPU-hours.", "These runs were for 5 cuts of its faces together."]}}